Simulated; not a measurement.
{"formula": "Pa3Rh3Sb4", "space_group": "I-43d", "property": "self-trapping of a carrier as a small polaron", "of": {"carrier": "electron"}, "method": {"name": "r²SCAN supercell at one k-point, searched from several distortions in PBEsol, with the carrier's self-interaction avoided by taking its energy from an orbital of the distorted, neutral cell and its forces from a run with a twentieth of it", "program": "VASP 6.6.1, with our DFT code for the permittivities", "known_error": "In 34 cases in oxides and halides, of which only three were free holes, it agreed with measurement on whether a carrier traps itself."}, "notes": ["The values leave out spin–orbit coupling.", "The remaining notes are on the crystal's structure and ground state.", "Few compounds of Pa have been made, so a missing competing phase is likelier than usual."], "caution": "Some of these results are doubtful; see the notes after them.", "values": {"trapping_energy_eV": 0.0}, "structure": {"cell": {"a": 9.608}, "sites": [["Pa", "12a", 0.375, 0, 0.25], ["Rh", "12b", 0.875, 0, 0.25], ["Sb", "16c", 0.0854, 0.0854, 0.0854]], "relaxed_in": "r²SCAN", "starting_structure": "a calculated one from the Alexandria database"}, "ground_state": {"method": "r²SCAN", "program": "our DFT code", "energy_above_hull_meV_per_atom": 0, "magnetic_order": "none"}, "notes_on_the_results": {"notes": ["The supercell has 60 atoms, and its images lie 9.6 Å apart. In that cell, at one mean-value k-point, away from Γ, VASP relaxed one starting distortion with PBEsol, in which it never bound the electron, and then that one with r²SCAN. In r²SCAN, at that k-point, the undistorted cell's lowest empty orbital is 89% on Pa and 8% on Rh, counting only what lies within spheres about the atoms, which would miss much of it if it is s-like.", "No self-trapped electron was found. From the likeliest starting structure it spread too far to count as localised in both functionals, even when the forces that it exerts on the atoms were artificially increased. So the trapping energy is given as 0. A large polaron, wider than the cell, isn't ruled out.", "A starting distortion around a single atom was calculated for Pa, and for no other element. Much of the conduction-band bottom lies on Pa, whose 5f levels r²SCAN puts too low, so the result is less certain than usual.", "The remaining notes are on the crystal's structure and ground state.", "The ground state's band edges weren't searched for again with spin–orbit coupling, so its gap with that may be too wide.", "In r²SCAN, a gap as narrow as this crystal's is often half the real one, or less."]}, "run_times": {"this_property": ["Our DFT code, r²SCAN single point (20 atoms, 3×3×3 k-mesh): 23 s on 4 vCPUs (Intel Xeon).", "Our DFT code, r²SCAN DFPT Γ-point phonons, permittivity and Born charges with their ground state (20 atoms, 5×5×5 k-mesh, 8×8×8 k-mesh for the field's response in a reduced basis): 22 min on 32 vCPUs (Intel Xeon)."]}}